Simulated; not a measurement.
{"material": "amorphous Sn₇₁Zn₂₂Ga₇ oxide", "nominal_atomic_percent": {"Ga": 2.55, "O": 63.57, "Sn": 25.87, "Zn": 8.01}, "how_its_cells_were_made": "The learned potential PET-MAD-S 1.6 cooled 6 melts of about 99 atoms (starting temperature 3400 to 3600 K) at 75 to 80 K/ps, with its pressure corrected to DFT's, to 45% of their starting temperature, and then to 300 K in a few ps. VASP, in r²SCAN+rVV10 without spin, then relaxed each glass's atoms and volume at 0 K. Springs kept the hot anions from pairing. So fast a quench leaves more disorder than a real glass has, and the composition may really crystallise or unmix.", "cell": "Number 4 of 6. One cell's values scatter about the glass's.", "atoms_in_the_cell": {"Ga": 2, "O": 63, "Sn": 26, "Zn": 8}, "structure": {"method": "A learned potential's quench, last relaxed in r²SCAN+rVV10 by our DFT code.", "cubic_cell_side_angstrom": 10.783, "positions_angstrom": {"Ga": [[7.2, 8.24, 3.01], [1.97, 5.49, 4.45]], "O": [[7.56, 7.15, 4.49], [0.28, 1.74, 0.23], [6.23, 1.41, 4.92], [5.7, 6.01, 7.05], [5.52, 7.43, 3.14], [7.34, 4.06, 8.29], [6.87, 1.58, 8.14], [7.67, 8.05, 8.05], [4.49, 4.63, 9.2], [8.23, 2.63, 3.03], [4.74, 7.81, 8.97], [3.46, 1.2, 4.99], [9.57, 0.14, 7.04], [5.29, 8.31, 5.87], [4.6, 10.46, 7.12], [9.49, 5.29, 8.87], [1.31, 9.43, 5.27], [8.28, 1.29, 10.42], [5.11, 2.73, 2.78], [1.18, 5.9, 2.74], [0.35, 9.57, 0.97], [3.98, 5.68, 1.05], [9.8, 2.69, 8.54], [6.36, 9.74, 9.65], [2.94, 6.9, 6.56], [0.65, 6.28, 5.49], [9.99, 6.55, 0.88], [9.37, 5.1, 3.58], [3.61, 6.22, 4.09], [7.48, 8.02, 1.22], [9.86, 8.15, 3.4], [3.37, 3.08, 0.57], [2.52, 10.75, 10.17], [4.09, 9.76, 3.76], [2.16, 8.48, 2.77], [2.75, 3.8, 4.73], [6.69, 9.9, 3.63], [8.58, 2.88, 5.84], [0.09, 7.74, 8.65], [10.31, 10.25, 9.41], [7.06, 10.06, 6.38], [2.06, 5.63, 8.87], [6.01, 0.55, 1.36], [8.9, 4.18, 0.75], [9.98, 8.3, 6.21], [0.34, 2.98, 2.8], [8.7, 5.67, 6.41], [6.88, 6.32, 10.02], [4.55, 1.49, 9.35], [0.81, 1.13, 4.66], [6.34, 3.04, 10.53], [4.35, 3.11, 6.7], [6.01, 4.59, 4.71], [2.73, 0.55, 2.17], [2.05, 9.3, 8.03], [0.29, 3.47, 5.84], [8.8, 10.62, 2.02], [1.8, 1.58, 7.7], [6.61, 5.14, 1.89], [4.41, 8.6, 0.96], [0.86, 4.52, 0.17], [8.9, 0.61, 4.56], [1.59, 7.45, 0.15]], "Sn": [[4.77, 2.98, 4.71], [1.24, 7.96, 6.7], [3.88, 6.18, 8.1], [10.56, 4.62, 1.88], [9.52, 6.76, 4.84], [2.01, 2.33, 5.9], [8.42, 3.26, 9.9], [5.96, 7.99, 10.67], [5.17, 3.97, 1.24], [3.7, 7.23, 2.33], [9.93, 2.4, 4.24], [7.51, 6.08, 8.09], [5.33, 10.29, 5.2], [0.32, 6.12, 9.85], [5.89, 9.02, 7.71], [6.28, 0.89, 10.18], [5.54, 6.53, 4.98], [7.89, 1.07, 6.43], [7.38, 0.85, 2.95], [2.19, 1.53, 0.58], [2.26, 10.52, 3.94], [1.26, 9.16, 9.87], [9.81, 0.22, 0.45], [9.63, 4.06, 7.11], [0.45, 7.8, 1.99], [5.42, 3.07, 8.36]], "Zn": [[4.47, 10.33, 1.91], [7.5, 4.41, 3.44], [8.01, 6.04, 0.86], [10.16, 10.02, 5.2], [2.76, 4.75, 10.52], [3.2, 0.29, 8.27], [0.03, 1.03, 8.25], [9.31, 9.1, 7.93]]}}, "density": {"method": "The volume that VASP's r²SCAN+rVV10 gave after the learned potential's quench.", "known_error": "It was 4% from the measured density (root mean square) in 45 oxide glasses and dense films.", "g_per_cm3": 6.3}, "thermal_conductivity": {"method": "Calculated by the harmonic theory of Allen and Feldman, in r²SCAN+rVV10 without spin, by our plane-wave PAW DFT code. That relaxed the cell's atoms again at its volume, to 0.003 eV/Å, and found its force constants by perturbation theory, at 500 eV and Γ. They were interpolated to 4×4×4 wavevectors, with the long-ranged forces of the Born charges. A mode's diffusivity sums its couplings to the others by the heat flux, and we gave that sum's delta function a Gaussian's standard deviation of 1.1 meV, which is four spacings of the lower half of the modes. The modes have Bose–Einstein statistics, and the structure is frozen at every temperature. Anharmonicity, the long free paths of sound waves, any electrons' heat and a film's interfaces are left out.", "known_error": "It usually reads low, and it failed its check on films. For about 55 bulk oxide glasses at room temperature, it gave a median 0.8 of the measured value, and 0.65 to 1.1 for eight in ten. About a quarter of those were measured as diffusivities, which we multiplied by our own heat capacities. For 19 oxide and nitride films the median was 0.8 too, but that range was 0.5 to 1.6, and it predicted the changes between one laboratory's films no better than assuming none. In–Zn and In–Ga–Zn oxides read 0.45 to 0.75, and no oxide of Hf or Zr could be checked. Other temperatures are nearly unchecked, and the cold values can be much lower still, as Si₃N₄'s was at 100 K.", "at_300_k_w_per_m_k": 0.798, "along_x_y_and_z_at_300_k_w_per_m_k": [0.784, 0.788, 0.823], "by_temperature_w_per_m_k": {"100 K": 0.431, "150 K": 0.577, "200 K": 0.678, "250 K": 0.748, "300 K": 0.798, "400 K": 0.86, "500 K": 0.894, "600 K": 0.915}}, "dielectric_response": {"method": "Perturbation theory in r²SCAN+rVV10 by our DFT code, on a shifted 2×2×2 mesh, with the ions' part from the harmonic modes at Γ. One soft mode can dominate that part in a cell.", "known_error": "These weren't themselves checked against measurements. In 356 oxide cells both constants were a median 2% above those of a method in VASP, whose static constant erred by about 25% against measured oxides. That one was 1.6 to 1.8 times too high for five of nine films with much La or Zr, and only 0.4 to 0.6 of the four highest measured constants, those of Nb₂O₅, SrTa₂O₆, LaLuO₃ and a bismuth borate.", "electronic_dielectric_constant": 4.23, "static_dielectric_constant": 14.6, "mean_born_charges_e": {"Ga": 3.14, "O": -2.06, "Sn": 4.05, "Zn": 2.23}}, "run_times": ["r²SCAN+rVV10 relaxation, perturbation theory with a field and Allen–Feldman sums in our DFT code (99 atoms): 710 s on 16 vCPUs (AMD EPYC)."]}